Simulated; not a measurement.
{"formula": "LaTiSi", "space_group": "P4/nmm", "property": "altermagnetism and spin splitting", "method": {"name": "r²SCAN", "program": "dft", "known_error": "Its classing of a given order agreed with a second analysis for all 137 antiferromagnets in our tests, so it is as sure as the calculated order and structure."}, "notes": ["The remaining notes are on the crystal's structure and ground state.", "r²SCAN can give a metal moments that are too large, or that the real one lacks, and can choose the wrong order."], "caution": "The crystal's structure or ground state is in some doubt; see the notes after the results.", "values": {"is_altermagnet": false, "largest_spin_moment_within_a_sphere_μB": 0.82}, "structure": {"origin_choice": 2, "cell": {"a": 4.126, "c": 8.242}, "sites": [["La", "2c", 0.25, 0.25, 0.3477], ["Ti", "2a", 0.75, 0.25, 0], ["Si", "2c", 0.25, 0.25, 0.7932]], "relaxed_in": "r²SCAN", "starting_structure": "a calculated one from the Alexandria database"}, "ground_state": {"method": "r²SCAN", "program": "dft", "energy_above_hull_meV_per_atom": 23, "magnetic_order": "antiferromagnetic"}, "notes_on_the_results": {"notes": ["In the calculated order, spins are opposed in 1/4 of the Ti–Ti pairs at 2.92 Å and in half at 4.13 Å. The real crystal's pattern can be another.", "It isn't an altermagnet, since a translation takes one spin's atoms to the other's, which makes the two spins' bands the same at every k-point. None of the orders that were searched is one.", "The remaining notes are on the crystal's structure and ground state.", "In its magnetic order, a distortion shifts atoms by up to 0.03 Å, which is averaged out in the structure that is given."]}}